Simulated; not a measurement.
{"formula": "CuIn4SnS8", "space_group": "R3m", "property": "relaxed structure and formation energy", "method": {"name": "r²SCAN", "program": "dft", "known_error": "On compounds other than oxides and halides in our tests, it missed measured formation enthalpies by 0.06 eV per atom and volumes by 1.6% on average. Its competing phases and elements may have used any of our builds. Put on one zero, their energies agreed within 0.13 meV per atom in nine of ten, but about one magnetic run in fifty ended in another state."}, "notes": ["A learned potential took the relaxation's first steps, and DFT finished it. No distortion of lower symmetry was looked for, except any that an order of spins or orbitals brings, so the crystal may be unstable against one.", "The values with spin–orbit coupling rest on a further run, with no atom moved. All the others leave it out.", "The hull is built from a list of measured and predicted phases of these elements, in the same method. Most of those were relaxed by a learned potential and then loosely by DFT, which in a few left the potential's cell as it was.", "In our tests the cohesive energies of 22 transition metals missed by 0.4 eV per atom on average, and a compound carries its elements' errors in proportion.", "The states at the Fermi level are averaged over about 0.1 eV.", "A label such as In1 counts that element's sites, in the structure's order.", "Our list of phases has no other structure of this formula, so none was compared."], "values": {"formation_energy_eV_per_atom": -0.649, "energy_above_hull_meV_per_atom": 40, "cohesive_energy_eV_per_atom": 3.53, "band_gap_eV": 0.0, "states_at_fermi_level_per_eV_per_atom": 0.18, "unenhanced_sommerfeld_coefficient_mJ_per_K2_per_mol_of_atoms": 0.42, "density_g_per_cm3": 4.76, "volume_Å3_per_atom": 22.38, "magnetic_order": "none", "formation_energy_with_spin_orbit_eV_per_atom": -0.646, "band_gap_with_spin_orbit_eV": 0.0, "states_at_fermi_level_with_spin_orbit_per_eV_per_atom": 0.18, "dimensions_of_bonding": 3, "is_polar": true, "nearest_neighbours_Å": {"Cu–S": 2.34, "In–S": 2.48, "Sn–S": 2.65}, "neighbours": {"Cu": "4 S (3 at 2.34 and 1 at 2.41 Å) [CuS₄ tetrahedron]", "In1": "4 S (3 at 2.48 and 1 at 2.52 Å) [InS₄ tetrahedron]", "In2": "6 S (3 at 2.61, 2 at 2.67 and 1 at 2.68 Å) [InS₆ octahedron, angles 83 to 94°]", "Sn": "6 S (3 at 2.65 and 3 at 2.69 Å) [SnS₆ octahedron, angles 83 to 92°]", "S1": "4 In (1 at 2.52 and 3 at 2.68 Å)", "S2": "1 Cu at 2.41 Å and 3 In at 2.61 Å", "S3": "1 Cu at 2.34 Å, 2 In at 2.61 Å and 1 Sn at 2.65 Å", "S4": "3 In (1 at 2.48 and 2 at 2.67 Å) and 1 Sn at 2.69 Å"}, "shortest_distances_of_other_pairs_Å": {"In–Sn": 3.62, "In–In": 3.66}, "lowest_mixture_of_other_formulas": [{"formula": "CuIn5S8", "space_group": "F-43m", "share_of_atoms": 0.5, "formation_energy_eV_per_atom": -0.738, "structure_is_from": "the Materials Project"}, {"formula": "CuInSnS4", "space_group": "Imma", "share_of_atoms": 0.25, "formation_energy_eV_per_atom": -0.593, "structure_is_from": "the Materials Project"}, {"formula": "In2S3", "space_group": "I4_1/amd", "share_of_atoms": 0.179, "formation_energy_eV_per_atom": -0.767, "structure_is_from": "the Materials Project"}, {"formula": "SnS", "space_group": "Pnma", "share_of_atoms": 0.071, "formation_energy_eV_per_atom": -0.488, "structure_is_from": "the Materials Project"}], "energy_above_that_mixture_meV_per_atom": 40}, "structure": {"cell": {"a": 7.663, "c": 18.483}, "sites": [["Cu", "3a", 0, 0, 0], ["In", "3a", 0, 0, 0.244], ["In", "9b", 0.1741, 0.8259, 0.4536], ["Sn", "3a", 0, 0, 0.6282], ["S", "3a", 0, 0, 0.3802], ["S", "3a", 0, 0, 0.8696], ["S", "9b", 0.1664, 0.8336, 0.7075], ["S", "9b", 0.1773, 0.8227, 0.2016]], "relaxed_in": "r²SCAN", "before_relaxation": {"source": "a calculated one from the Alexandria database", "space_group": "R3m", "cell": {"a": 7.732, "c": 18.693}, "sites": [["Cu", "3a", 0, 0, 0], ["In", "3a", 0, 0, 0.2456], ["In", "9b", 0.1742, 0.8258, 0.454], ["Sn", "3a", 0, 0, 0.6285], ["S", "3a", 0, 0, 0.3818], ["S", "3a", 0, 0, 0.8698], ["S", "9b", 0.1662, 0.8338, 0.7075], ["S", "9b", 0.1778, 0.8222, 0.2022]]}}, "notes_on_the_results": {"notes": ["Through its 4 S, Cu shares corners with 9 In and 3 Sn. Through its 4 S, In1 shares corners with 9 In (In–S–In 120°) and 3 Sn. Through its 6 S, In2 shares edges with 4 In and 2 Sn, and corners with 3 Cu and 3 In (In–S–In 120°). Through its 6 S, Sn shares edges with 6 In, and corners with 3 Cu and 3 In.", "The formation energy is relative to fcc Cu, tetragonal In, grey Sn and orthorhombic S₈.", "No lower state came from starting with parallel spins."]}, "run_times": {"relaxation_and_ground_state": ["The learned potential PET-MAD, first guess at the structure, which DFT may not use (14 atoms): 12 s on 4 vCPUs (AMD EPYC).", "r²SCAN single point, 4 runs (14 atoms): from 13 s (5×5×5 k-mesh, light settings) to 29 s (5×5×5 k-mesh, spin-polarised, light settings) on 4 vCPUs (AMD EPYC), summing to 85 s.", "r²SCAN single point (14 atoms, 7×7×7 k-mesh): 12 s on 16 vCPUs (AMD EPYC).", "r²SCAN relaxation (14 atoms, 5×5×5 k-mesh, 7 steps): 18 s on 16 vCPUs (AMD EPYC).", "r²SCAN single point with band energies (14 atoms, 175 k-points, bands at 101 k-points): 25 s on 16 vCPUs (AMD EPYC).", "r²SCAN single point with density of states (14 atoms, 4×4×4 k-mesh, 8×8×8 k-mesh for the density of states): 18 s on 16 vCPUs (AMD EPYC).", "r²SCAN+SOC single point with density of states (14 atoms, 4×4×4 k-mesh, 8×8×8 k-mesh for the density of states): 43 s on 16 vCPUs (AMD EPYC).", "Together these used 37 vCPU-minutes."]}}